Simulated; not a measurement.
{"material": "amorphous SiO₂/largely crystalline HfO₂ with an oxide layer of 75% Ga and 25% Nd", "family": "dipole layers between amorphous silica and largely crystalline hafnia", "design": {"dopant": "Ga", "codopant": "Nd", "share": 25}, "added_cations_1e14_per_cm2": {"Ga": 5.44, "Nd": 1.81}, "method": "Learned potentials made this structure. NEP89 quenched the two films, and PET-MAD relaxed them, and then, with every mass set to 25 u, melted the middle of the stack at 5000 K, held it at 3200 K for 4.5 ps, cooled it to 1400 K in 9 ps and then to 100 K, and relaxed it. r²SCAN in our DFT code at 500 eV (PAW, Γ point, dipole correction) then relaxed it for up to 12 steps, towards 0.12 eV/Å. Atoms tagged 0 stayed where the potentials put them, and those tagged 2 moved as one body. The undoped stacks' and crystalline oxides' values were calculated beforehand in our DFT code, with the same PAW files. A threshold shift is the vacuum step of a blank, which is the same stack with a layer of HfO₂, less this stack's. The learned potential is poor for open 4f shells, so it melted La in place of Nd, and only the DFT relaxation tells the two apart. There Nd is trivalent, with its 4f electrons held in the core, so their levels are left out of the gap.", "check_against_measurements": "This method missed its check: for six elements, differences between mean shifts were 0.32 V off, where 0.25 was allowed and predicting no change gives 0.44. That supports a large change's direction, and not its size. The other quantities are unchecked. No measured shift was compared for Ga. No measured shift was compared for Nd.", "limits": "There is no silicon channel, gate metal or fixed charge, and the layer was put at the interface by hand. The potentials have no explicit long-range electrostatics. PET-MAD's energies favour large dipoles more than r²SCAN's do, so it probably exaggerates differences between layers. The slab's free faces can set its gap. The melt's height is fixed by an assumed volume for each oxide, which the added thickness mostly repeats.", "note": "This is one small glass. Its step scatters from glass to glass by 0.6 to 1.2 V, depending on the layer, so only the mean of many is a prediction. A state's shares are as our DFT code divides it among the atoms, and another division would give other shares.", "caution": "Some of these results are doubtful; see the notes after them.", "zero_of_the_shifts": "The blank only adds HfO₂ to HfO₂, which should shift nothing, yet its vacuum step lies 0.26 ± 0.05 V from that of the stack with no layer, for an unknown cause. So the zero of these shifts is unsure by about that much, and those from the blank were mostly more negative than the measured ones. This layer's mean shift is negative from the blank and positive from the stack with no layer, so the calculation doesn't show which way it moves a threshold.", "threshold_shift_of_all_cells_V": {"mean": -0.177, "standard_error": 0.075, "cells": 128, "mean_from_the_stack_with_no_layer": 0.088}, "r2SCAN": {"vacuum_step_hafnia_less_silica_eV": -1.209, "slab_gap_eV": 3.825, "highest_filled_state_shares": {"O": 0.94, "Si": 0.0, "Hf": 0.0, "Ga": 0.05, "Nd": 0.0}, "lowest_empty_state_shares": {"O": 0.39, "Si": 0.0, "Hf": 0.59, "Ga": 0.02, "Nd": 0.0}, "threshold_shift_V": -0.173, "largest_force_left_eV_per_angstrom": 0.076, "dopants": {"Ga": {"effective_coordination_number": 4.37, "oxygen_bond_angstrom": 1.909, "share_of_its_oxygens_on_Si": 0.17, "share_of_its_oxygens_on_Hf": 0.74}, "Nd": {"effective_coordination_number": 5.91, "oxygen_bond_angstrom": 2.418, "share_of_its_oxygens_on_Si": 0.6, "share_of_its_oxygens_on_Hf": 0.4}}, "Si_O_Si_bridges": 42, "oxygens_on_one_Si": 12, "O_O_bonds": 0}, "structure_from_the_learned_potentials": {"cell_angstrom": [10.5, 10.5, 29.0], "elements": "O O O O O O O O Si O Si O O O Si O Si O O Si O Si O O Si Si Si O O O Si O O O Si O Si O O O Si O O O O O O O O Si Si Si Si O Si O O O O Si O O Si O Si O Si O O O Si Si Hf O O Hf Hf O O O O Hf O O O O O Hf O Hf O O O O Hf O O Hf O Hf O Hf O O O O O O Hf O O O O Hf Hf Hf O Hf O O Hf O O O Hf O Hf O O O Hf Hf O O Hf O Hf O O O Hf O Hf O O O Ga Ga O Nd O O O O O O O Ga Nd O Ga Ga Ga O", "tags": "00101010110110110010100000011110010101010110100010100010111100111010101121212222121221211112112121121212221122221211212211212212212211211112121111111111111111111111", "positions_angstrom": [[5.346, 7.885, 5.626], [6.791, 5.822, 6.027], [3.325, 1.356, 12.298], [0.037, 2.566, 6.842], [4.952, 6.238, 11.107], [3.437, 4.273, 8.261], [7.587, 6.198, 11.752], [1.665, 0.792, 5.874], [4.135, 7.615, 11.502], [7.292, 1.356, 10.647], [1.586, 2.216, 6.636], [6.964, 5.05, 9.613], [1.015, 9.474, 10.387], [2.336, 8.826, 7.373], [8.238, 0.598, 9.566], [1.901, 3.064, 10.381], [7.77, 0.373, 6.475], [4.191, 5.452, 6.003], [9.513, 5.152, 13.053], [1.474, 7.513, 7.849], [3.328, 4.032, 12.278], [8.383, 5.905, 6.296], [7.542, 0.557, 8.071], [5.347, 9.317, 7.823], [9.937, 8.491, 6.086], [5.214, 8.133, 8.937], [2.143, 9.734, 6.012], [8.373, 1.254, 13.184], [4.369, 0.031, 14.51], [4.129, 8.474, 10.085], [10.288, 0.004, 10.647], [5.153, 6.782, 8.022], [8.458, 3.424, 8.162], [0.218, 2.118, 14.333], [2.932, 2.97, 9.076], [2.516, 7.456, 11.747], [5.375, 6.476, 6.425], [4.095, 5.9, 18.15], [8.534, 5.994, 7.922], [1.908, 4.067, 19.774], [9.028, 3.075, 6.664], [3.884, 2.548, 14.549], [9.38, 4.748, 10.396], [8.937, 9.77, 6.176], [0.005, 7.274, 11.571], [9.098, 7.178, 5.55], [3.725, 9.862, 5.571], [1.899, 6.135, 7.069], [9.832, 1.126, 9.508], [8.52, 4.809, 9.032], [4.378, 1.362, 13.573], [2.922, 4.879, 6.83], [5.168, 9.394, 6.194], [10.449, 7.977, 7.541], [5.658, 2.996, 17.438], [0.84, 8.941, 5.307], [6.566, 7.767, 9.82], [0.102, 0.684, 12.067], [7.645, 3.495, 12.024], [9.944, 0.93, 13.556], [6.382, 10.398, 5.761], [2.355, 1.893, 8.023], [1.214, 7.905, 10.773], [4.173, 2.511, 10.052], [7.282, 1.928, 12.193], [8.192, 1.866, 5.967], [3.2, 2.698, 11.387], [2.261, 3.598, 6.039], [1.611, 7.148, 9.395], [8.988, 4.465, 5.812], [8.536, 4.813, 11.85], [6.484, 6.288, 10.535], [3.908, 2.43, 23.267], [9.057, 7.895, 19.543], [2.619, 4.183, 23.637], [5.254, 7.687, 18.023], [1.243, 4.182, 22.168], [0.121, 9.432, 21.871], [7.9, 5.925, 21.677], [7.895, 9.427, 21.676], [1.845, 0.288, 15.793], [3.905, 9.43, 23.268], [9.037, 0.476, 19.137], [5.374, 5.931, 21.87], [5.059, 7.68, 23.689], [6.996, 4.262, 20.067], [2.647, 9.43, 21.685], [2.887, 5.775, 16.421], [1.495, 5.967, 18.132], [0.415, 4.058, 18.267], [1.42, 4.139, 16.349], [7.865, 7.679, 23.629], [5.929, 4.941, 13.868], [3.05, 5.463, 14.486], [1.242, 7.683, 22.169], [4.807, 3.044, 18.869], [2.614, 0.68, 23.639], [3.709, 0.509, 16.767], [1.376, 7.645, 20.067], [3.911, 5.93, 23.265], [6.98, 8.972, 17.728], [6.494, 4.182, 22.162], [9.679, 8.295, 16.706], [10.306, 7.683, 23.693], [5.061, 4.181, 23.69], [2.617, 7.683, 23.641], [0.055, 2.091, 17.415], [6.685, 0.69, 20.065], [9.154, 9.43, 23.26], [2.651, 5.934, 21.684], [0.123, 2.433, 21.871], [5.37, 9.432, 21.872], [2.121, 7.59, 16.301], [9.155, 2.431, 23.261], [5.148, 8.638, 14.782], [0.79, 8.952, 15.59], [5.057, 0.682, 23.692], [3.154, 2.195, 19.46], [7.864, 0.683, 23.625], [10.304, 0.681, 23.689], [0.108, 7.534, 18.399], [6.899, 6.404, 17.738], [7.866, 4.184, 23.638], [6.507, 7.654, 19.989], [6.487, 0.682, 22.16], [7.897, 2.439, 21.677], [7.7, 9.507, 19.531], [0.126, 5.933, 21.876], [10.308, 4.18, 23.691], [1.463, 0.754, 20.024], [1.24, 0.682, 22.167], [9.155, 5.929, 23.263], [3.739, 0.266, 18.906], [9.656, 3.262, 19.549], [6.489, 7.682, 22.159], [5.306, 1.582, 16.738], [2.812, 6.178, 19.633], [9.561, 5.649, 18.392], [7.956, 6.379, 15.322], [2.649, 2.428, 21.685], [7.83, 5.998, 19.465], [5.371, 2.432, 21.872], [7.914, 2.393, 19.528], [7.062, 8.78, 14.898], [5.005, 6.907, 15.917], [8.792, 9.76, 10.46], [7.843, 7.857, 16.446], [4.312, 4.223, 13.873], [1.059, 9.462, 18.182], [8.858, 7.675, 13.397], [5.83, 1.681, 12.872], [3.766, 8.024, 19.428], [4.771, 8.216, 12.842], [2.579, 2.121, 17.58], [5.282, 4.242, 16.469], [7.243, 2.931, 17.761], [0.486, 7.492, 14.241], [1.191, 2.198, 15.919], [1.264, 5.567, 12.989], [9.984, 9.987, 14.323], [0.258, 0.647, 18.573], [2.564, 9.491, 19.644], [6.334, 5.494, 15.551], [4.477, 9.147, 16.76]]}, "structure_after_r2SCAN": {"cell_angstrom": [10.5, 10.5, 29.0], "elements": "O O O O O O O O Si O Si O O O Si O Si O O Si O Si O O Si Si Si O O O Si O O O Si O Si O O O Si O O O O O O O O Si Si Si Si O Si O O O O Si O O Si O Si O Si O O O Si Si Hf O O Hf Hf O O O O Hf O O O O O Hf O Hf O O O O Hf O O Hf O Hf O Hf O O O O O O Hf O O O O Hf Hf Hf O Hf O O Hf O O O Hf O Hf O O O Hf Hf O O Hf O Hf O O O Hf O Hf O O O Ga Ga O Nd O O O O O O O Ga Nd O Ga Ga Ga O", "tags": "00101010110110110010100000011110010101010110100010100010111100111010101121212222121221211112112121121212221122221211212211212212212211211112121111111111111111111111", "positions_angstrom": [[5.346, 7.885, 5.626], [6.791, 5.822, 6.027], [3.361, 1.437, 12.302], [0.037, 2.566, 6.842], [5.011, 6.304, 11.15], [3.437, 4.273, 8.261], [7.693, 6.298, 11.734], [1.665, 0.792, 5.874], [4.179, 7.68, 11.505], [7.386, 1.468, 10.596], [1.586, 2.216, 6.636], [6.986, 5.073, 9.652], [1.079, 9.523, 10.318], [2.336, 8.826, 7.373], [8.288, 0.647, 9.533], [1.887, 3.059, 10.365], [7.77, 0.373, 6.475], [4.191, 5.452, 6.003], [9.632, 5.25, 13.019], [1.474, 7.513, 7.849], [3.3, 4.123, 12.223], [8.383, 5.905, 6.296], [7.542, 0.557, 8.071], [5.347, 9.317, 7.823], [9.937, 8.491, 6.086], [5.214, 8.133, 8.937], [2.143, 9.734, 6.012], [8.461, 1.318, 13.113], [4.502, 0.184, 14.457], [4.15, 8.515, 10.083], [10.355, 0.063, 10.561], [5.153, 6.782, 8.022], [8.458, 3.424, 8.162], [0.32, 2.203, 14.21], [2.932, 2.97, 9.076], [2.556, 7.503, 11.729], [5.375, 6.476, 6.425], [4.239, 6.066, 18.046], [8.534, 5.994, 7.922], [2.004, 4.225, 19.616], [9.028, 3.075, 6.664], [3.983, 2.703, 14.476], [9.434, 4.798, 10.359], [8.937, 9.77, 6.176], [0.047, 7.355, 11.533], [9.098, 7.178, 5.55], [3.725, 9.862, 5.571], [1.899, 6.135, 7.069], [9.885, 1.139, 9.391], [8.52, 4.809, 9.032], [4.472, 1.502, 13.517], [2.922, 4.879, 6.83], [5.168, 9.394, 6.194], [10.449, 7.977, 7.541], [5.767, 3.178, 17.308], [0.84, 8.941, 5.307], [6.586, 7.793, 9.798], [0.189, 0.804, 11.943], [7.756, 3.589, 12.023], [10.044, 1.016, 13.442], [6.382, 10.398, 5.761], [2.355, 1.893, 8.023], [1.266, 7.963, 10.739], [4.176, 2.548, 10.055], [7.378, 2.028, 12.143], [8.192, 1.866, 5.967], [3.189, 2.758, 11.374], [2.261, 3.598, 6.039], [1.648, 7.156, 9.391], [8.988, 4.465, 5.812], [8.642, 4.905, 11.834], [6.54, 6.338, 10.558], [4.028, 2.594, 23.116], [9.176, 8.05, 19.422], [2.739, 4.347, 23.486], [5.386, 7.852, 17.917], [1.363, 4.346, 22.016], [0.24, 9.596, 21.719], [8.02, 6.089, 21.525], [8.015, 9.591, 21.525], [1.976, 0.434, 15.658], [4.025, 9.594, 23.116], [9.168, 0.623, 18.975], [5.494, 6.095, 21.718], [5.179, 7.844, 23.537], [7.119, 4.42, 19.924], [2.767, 9.594, 21.533], [3.049, 5.931, 16.294], [1.626, 6.137, 17.96], [0.53, 4.218, 18.096], [1.563, 4.283, 16.189], [7.985, 7.843, 23.477], [6.02, 5.065, 13.733], [3.182, 5.646, 14.361], [1.362, 7.847, 22.018], [4.917, 3.225, 18.738], [2.734, 0.844, 23.487], [3.838, 0.669, 16.648], [1.491, 7.813, 19.921], [4.03, 6.094, 23.114], [7.129, 9.121, 17.583], [6.614, 4.346, 22.011], [9.812, 8.416, 16.574], [10.425, 7.847, 23.541], [5.181, 4.345, 23.538], [2.737, 7.847, 23.489], [0.176, 2.247, 17.252], [6.814, 0.853, 19.911], [9.273, 9.594, 23.108], [2.77, 6.098, 21.532], [0.243, 2.597, 21.72], [5.489, 9.596, 21.721], [2.331, 7.765, 16.133], [9.275, 2.595, 23.109], [5.287, 8.799, 14.71], [0.939, 9.083, 15.475], [5.176, 0.846, 23.54], [3.272, 2.367, 19.328], [7.983, 0.847, 23.474], [10.424, 0.845, 23.538], [0.216, 7.681, 18.278], [7.037, 6.557, 17.603], [7.986, 4.348, 23.486], [6.619, 7.821, 19.84], [6.606, 0.846, 22.008], [8.017, 2.603, 21.525], [7.836, 9.675, 19.38], [0.246, 6.097, 21.725], [10.428, 4.344, 23.54], [1.571, 0.903, 19.871], [1.36, 0.846, 22.016], [9.275, 6.093, 23.111], [3.867, 0.44, 18.792], [9.788, 3.401, 19.378], [6.609, 7.846, 22.008], [5.424, 1.757, 16.623], [2.921, 6.338, 19.48], [9.689, 5.811, 18.268], [8.086, 6.498, 15.192], [2.768, 2.592, 21.534], [7.956, 6.159, 19.321], [5.491, 2.596, 21.72], [8.035, 2.555, 19.375], [7.207, 8.893, 14.741], [5.156, 7.06, 15.805], [8.846, 9.831, 10.45], [7.972, 7.981, 16.321], [4.394, 4.368, 13.751], [1.179, 9.611, 18.011], [8.987, 7.753, 13.344], [5.906, 1.805, 12.787], [3.87, 8.193, 19.285], [4.801, 8.344, 12.812], [2.702, 2.272, 17.447], [5.369, 4.424, 16.344], [7.356, 3.117, 17.619], [0.604, 7.573, 14.178], [1.327, 2.336, 15.77], [1.345, 5.721, 12.964], [10.114, 10.055, 14.174], [0.386, 0.81, 18.403], [2.678, 9.658, 19.489], [6.456, 5.63, 15.401], [4.632, 9.313, 16.67]]}, "notes_on_the_results": {"known_limit": "Where our DFT code holds a lanthanide's 4f shell in the core, it uses pslibrary's PAW files with an added f projector. That projector was set by agreement with VASP, so a repeat in VASP isn't wholly independent. "}, "run_times": ["melt and quench of 2 cells with the learned potential PET-MAD, 64 runs (164 atoms): 2,640 to 5,559 s each on 4 vCPUs (AMD EPYC, Intel Xeon).", "r²SCAN relaxation in our DFT code, 128 runs (164 atoms): 117 to 1,167 s each on 16 vCPUs (AMD EPYC, Intel Xeon).", "HSE06 single point in our DFT code, 4 runs (164 atoms): 481 to 775 s each on 16 vCPUs (AMD EPYC, Intel Xeon)."]}